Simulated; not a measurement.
{"formula": "FeBe5", "space_group": "F-43m", "property": "Bader charges", "method": {"name": "r²SCAN, with Bader's analysis of the density", "program": "our DFT code", "known_error": "In our tests on over 100 crystals, our DFT code's and VASP's mean charges of an element differed by 0.01 e in the median, and by about 0.3 e at most, in perchlorates, where our DFT code's match a calculation with all the electrons."}, "notes": ["A Bader charge is not an oxidation state: in a salt it's usually smaller, and in an alloy it also counts how the atoms share the space.", "Our own script averages the atoms' charges, and gives any maximum of the density on a bond between two like atoms of a non-metal or metalloid to those atoms.", "Electrons between the atoms, as in an electride, count as an atom's unless the density has a maximum there.", "The remaining notes are on the crystal's structure and ground state.", "A real form can lie above another if it is made at high pressure or temperature. DFT can also misrank two forms, as r²SCAN puts rutile above anatase, and hcp Co above bcc.", "r²SCAN puts the magnetic metals Cr, Fe and Co too low in energy beside many of their compounds, so one that has been made can seem unstable, most of all where that element is among its competing phases.", "r²SCAN can give a metal moments that are too large, or that the real one lacks, and can choose the wrong order."], "caution": "The crystal's structure or ground state is in some doubt; see the notes after the results.", "values": {"mean_charges_e": {"Fe": -1.38, "Be": 1.28}, "mean_basin_volumes_Å3": {"Fe": 17.2, "Be": 3.1}, "electrons_outside_the_atoms_per_formula_unit": 5.04}, "structure": {"cell": {"a": 5.871}, "sites": [["Fe", "4a", 0, 0, 0], ["Be", "4c", 0.25, 0.25, 0.25], ["Be", "16e", 0.6256, 0.6256, 0.6256]], "relaxed_in": "r²SCAN", "starting_structure": "a calculated one from the Materials Project"}, "ground_state": {"method": "r²SCAN", "program": "our DFT code", "energy_above_hull_meV_per_atom": 77, "magnetic_order": "antiferromagnetic"}, "notes_on_the_results": {"notes": ["The density has maxima away from the nuclei, whose 5.04 electrons per formula unit belong to no atom.", "The basins leave out 36% of the cell, where the density is under 0.001 electrons per bohr³ or belongs to no atom.", "The remaining notes are on the crystal's structure and ground state.", "Another structure of this formula, one from Alexandria in space group Cmmm, lies 29 meV per atom below the crystal.", "In its magnetic order, a distortion strains the crystal by up to 0.3% and shifts atoms by up to 0.02 Å, which is averaged out in the structure that is given."]}, "run_times": {"this_property": ["Our DFT code, r²SCAN single point with Bader charges (24 atoms, 432 k-points, spin-polarised): 95 s on 16 vCPUs (AMD EPYC)."]}}